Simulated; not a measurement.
{"formula": "Ba6IrIn", "space_group": "C2/m", "property": "magnetic ground state among collinear orders", "method": {"name": "r²SCAN+rVV10", "program": "dft", "known_error": "On metals with no moment on V to Ni or in an f shell in our tests, it told rightly whether a magnet has a net moment or is an antiferromagnet in 4 of 7, gave moments to 7 of 18 that have no magnetic order, and made weak magnets' moments several times too large. Its competing phases and elements may have used any of our builds. Put on one zero, their energies agreed within 0.13 meV per atom in nine of ten, but about one magnetic run in fifty ended in another state."}, "notes": ["The moments are spins alone, and a site's is that within a sphere whose radius is about 0.4 of its atom's shortest bond.", "The values leave out spin–orbit coupling.", "r²SCAN+rVV10 can give a metal moments that are too large, or that the real one lacks, and can choose the wrong order."], "caution": "Some of these results are doubtful; see the notes after them.", "values": {"magnetic_order": "antiferromagnetic", "kind_of_order_is_decided_in_this_method": true, "net_moment_μB_per_formula_unit": 0.0, "site_moments_μB": {"In": [0.14, -0.14]}}, "structure": {"cell": {"a": 8.541, "b": 12.971, "c": 7.747, "beta": 105.15}, "sites": [["Ba", "4i", 0.2694, 0, 0.8105], ["Ba", "8j", 0.1772, 0.1617, 0.2542], ["Ir", "2a", 0, 0, 0], ["In", "2d", 0, 0.5, 0.5]], "relaxed_in": "r²SCAN+rVV10", "starting_structure": "a calculated one from the Alexandria database"}, "ground_state": {"method": "r²SCAN+rVV10", "program": "dft", "energy_above_hull_meV_per_atom": 86}, "notes_on_the_results": {"notes": ["By their coarse meshes of k-points, the list's energies can be several meV off.", "Spins are parallel out to 7.75 Å, and opposed in half of the In–In pairs at 7.77 Å and in all at 8.54 Å. The spins form alternating (110) layers, 7.0 Å apart.", "This is the lowest state found from seven collinear starts. The list's distances and energies, per In, are from rougher runs with fewer k-points, on the structure relaxed from parallel spins. With the two compared states relaxed and with the full k-points, this state lies 36 meV per In below parallel spins. Most of the moment lies outside the spheres of the atoms that count as magnetic, so these energies aren't couplings between those atoms' spins.", "In its magnetic order, a distortion strains the crystal by up to 1.3% and shifts atoms by up to 0.07 Å, which is averaged out in the structure that is given."]}}